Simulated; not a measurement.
{"formula": "Sr3Ta2O2N4", "space_group": "I4/mmm", "property": "plasma frequency and Fermi velocity", "method": {"name": "r²SCAN", "program": "Our DFT code and BoltzTraP2 26.3.1", "known_error": "In our tests on 28 metals, its plasma frequencies missed the measured ones by 13% in the median and were mostly too high, most of all in the magnets Fe and FeSn, at 1.7 and 2.6 times the measured."}, "notes": ["BoltzTraP2 interpolated the bands from 16909 irreducible k-points. The sums over the Fermi surface are at 300 K, without spin–orbit coupling. The plasma frequency is Drude's, unscreened. All electrons are taken to have one mean free path λ, which isn't calculated. Correlations that make electrons heavier are left out."], "caution": "Some of these results are doubtful; see the notes after them.", "structure": {"cell": {"a": 4.048, "c": 20.429}, "sites": [["Sr", "2a", 0, 0, 0], ["Sr", "4e", 0, 0, 0.1795], ["Ta", "4e", 0, 0, 0.3961], ["O", "4e", 0, 0, 0.3026], ["N", "8g", 0, 0.5, 0.088]], "relaxed_in": "r²SCAN", "starting_structure": "a calculated one from the Alexandria database"}, "values": {"plasma_frequency_eV": 0.91, "rms_fermi_velocity_1e5_m_per_s": 2.01, "resistivity_times_mean_free_path_1e-16_ohm_m2": 133, "lowest_plasma_frequency_eV": 0.06, "highest_plasma_frequency_eV": 1.11, "resistivity_times_mean_free_path_along_best_axis_1e-16_ohm_m2": 88.8, "resistivity_times_mean_free_path_along_worst_axis_1e-16_ohm_m2": null}, "ground_state": {"method": "r²SCAN", "program": "our DFT code", "energy_above_hull_meV_per_atom": 99, "magnetic_order": "none"}, "repeats": [{"of": "a sum over the Fermi surface", "report": ["Where the record gives no value, any figure that this repeat has for it isn't a value either.", "Fermi surface at 300 K, on the structure that our DFT code relaxed, by BoltzTraP2 on VASP's bands in r²SCAN without spin–orbit coupling.", "The plasma frequency is 1.12 eV in the ab plane and 0.06 along c, with a root mean square of 0.91. The root-mean-square velocity is 2.01 × 10⁵ m/s. On its own k-mesh and at 300 K, this sum has 0.12 states per eV and atom at the Fermi level.", "With one mean free path for all electrons, the resistivity times that path is 88.0 × 10⁻¹⁶ Ω m² in the ab plane and 16000 along c, with a harmonic mean of 132. In a table or target, no product counts as more than 999. A larger product is only rough, and the k-mesh's noise can make it far too low.", "Each run chooses its own uniform k-mesh, which here has 248,832 points, so part of any difference from another run may be the mesh's.", "A plasma frequency under 0.2 eV may be mostly the k-mesh's noise."], "run_times": {"this_calculation": ["BoltzTraP2, band interpolation and Boltzmann transport, 5 runs (11 atoms, 4 bands): from 2 s (60 irreducible k-points) to 26 s (2,044 irreducible k-points) on 4 vCPUs (Intel Xeon), summing to 41 s.", "BoltzTraP2, band interpolation and Boltzmann transport, 2 runs (11 atoms, 4 bands): 3.4 min (5,928 irreducible k-points) and 27 min (16,909 irreducible k-points) on 32 vCPUs."]}}], "notes_on_the_results": {"notes": ["The plasma frequency is 1.11 eV in the ab plane and 0.06 along c, with a root mean square of 0.91. On their own k-mesh, these sums have 0.12 states per eV and atom at the Fermi level.", "The resistivity times λ is 88.8 × 10⁻¹⁶ Ω m² in the ab plane and 16000 along c, with a harmonic mean of 133. A product of over 999 isn't given as a value, since it is only rough, and the k-mesh's noise can make it far too low.", "A plasma frequency under 0.2 eV may be mostly the k-mesh's noise.", "In this method it has few carriers, whose number rests on a slight overlap of the bands, so these figures are only rough.", "The remaining notes are on the crystal's structure and ground state.", "The ground state's bands, in r²SCAN, touch or overlap only slightly, and that functional can close a real gap."]}, "run_times": {"this_property": ["Our DFT code, r²SCAN single point with band energies (11 atoms, 256 k-points, bands at 60 k-points): 14 s on 4 vCPUs (Intel Xeon).", "Our DFT code, r²SCAN single point with band energies, 25 runs (11 atoms, 256 k-points): from 7 s (bands at 320 k-points) to 42 s (bands at 1,691 k-points) on 16 vCPUs, summing to 7.8 min.", "BoltzTraP2, band interpolation and Boltzmann transport, 5 runs (11 atoms, 4 bands): from 3 s (60 irreducible k-points) to 37 s (2,044 irreducible k-points) on 4 vCPUs (Intel Xeon), summing to 53 s.", "BoltzTraP2, band interpolation and Boltzmann transport, 2 runs (11 atoms, 4 bands): 5.7 min (5,928 irreducible k-points) and 33 min (16,909 irreducible k-points) on 32 vCPUs (AMD EPYC).", "Together these used 23 vCPU-hours."]}}